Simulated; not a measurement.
{"series": "Loss of SMe from Sb(SMe)Z2 as a radical, in the gas", "what_changes": "the ligand Z, which stays", "about": "These values are gathered from the members' own records, and the series may have further members that aren't given here. A pair of members is compared in the methods that have both. The methods disagree on it if two put it in opposite orders, each by more than any stated margin, and it's otherwise too close to tell if one is within that margin. Signs are counted likewise. A percentage is null where the mean size is within the margin. Agreement between methods doesn't show that they're right.", "quantities": [{"quantity": "the reaction's enthalpy at 298 K, in kJ/mol", "methods_and_checks": ["Single points, in Gaussian bases, on PBE0-D3(BJ) structures, with shared vibrational and spin–orbit terms. CCSD(T) is in a triple-zeta basis, with MP2's correction to quadruple zeta. A member may never have been made. The check that follows covers only the members that are marked as within it. On 36 measured main-group bond enthalpies (nearly all to H, halogens or alkyls, and none of them to Ga or In), ωB97M-V is off by a mean of 10 kJ/mol (3.1%), and passes the marks that were set beforehand."], "members": [{"member": "SbH2(SMe) (Z = H)", "ωB97M-V": 229.5, "PBE0-D3(BJ)": 231.9, "r²SCAN-D4": 223.9, "ωB97M(2)": 234.9, "CCSD(T)": 229.3}, {"member": "SbMe2(SMe) (Z = Me)", "ωB97M-V": 245.2, "PBE0-D3(BJ)": 246.4, "r²SCAN-D4": 239.5, "ωB97M(2)": 251.7, "CCSD(T)": 246.5}, {"member": "SbCl2(SMe) (Z = Cl)", "ωB97M-V": 241.4, "PBE0-D3(BJ)": 244.2, "r²SCAN-D4": 239.0, "ωB97M(2)": 248.5, "CCSD(T)": 244.0}, {"member": "Sb(SMe)3 (Z = SMe, methanethiolato)", "ωB97M-V": 234.7, "PBE0-D3(BJ)": 236.3, "r²SCAN-D4": 228.7, "ωB97M(2)": 242.0, "CCSD(T)": 236.7}], "agreement": {"margin": 4.0, "all methods": {"on_each_member's_sign": {"agree": 4, "disagree": 0}, "on_each_pair's_order": {"agree": 5, "disagree": 0, "too_close_to_tell": 1}}, "PBE0-D3(BJ) against ωB97M-V": {"on_each_member's_sign": {"agree": 4, "disagree": 0}, "on_each_pair's_order": {"agree": 5, "disagree": 0, "too_close_to_tell": 1}, "mean_difference": 2.0, "mean_absolute_difference_as_percent_of_the_mean_size": 0.8, "mean_absolute_difference_in_changes_between_members_as_percent_of_their_mean_size": 10.4}, "r²SCAN-D4 against ωB97M-V": {"on_each_member's_sign": {"agree": 4, "disagree": 0}, "on_each_pair's_order": {"agree": 5, "disagree": 0, "too_close_to_tell": 1}, "mean_difference": -4.92, "mean_absolute_difference_as_percent_of_the_mean_size": 2.1, "mean_absolute_difference_in_changes_between_members_as_percent_of_their_mean_size": 20.3}, "ωB97M(2) against ωB97M-V": {"on_each_member's_sign": {"agree": 4, "disagree": 0}, "on_each_pair's_order": {"agree": 5, "disagree": 0, "too_close_to_tell": 1}, "mean_difference": 6.58, "mean_absolute_difference_as_percent_of_the_mean_size": 2.8, "mean_absolute_difference_in_changes_between_members_as_percent_of_their_mean_size": 11.7}, "CCSD(T) against ωB97M-V": {"on_each_member's_sign": {"agree": 4, "disagree": 0}, "on_each_pair's_order": {"agree": 5, "disagree": 0, "too_close_to_tell": 1}, "mean_difference": 1.43, "mean_absolute_difference_as_percent_of_the_mean_size": 0.6, "mean_absolute_difference_in_changes_between_members_as_percent_of_their_mean_size": 16.9}}}, {"quantity": "the length of the bond that breaks, in Å", "methods_and_checks": ["Relaxed in PBE0-D3(BJ), in the DFT code. On 33 measured gas-phase bond lengths, PBE0-D3(BJ) is off by a mean of 0.009 Å (0.5%), and passes the marks that were set beforehand."], "members": [{"member": "SbH2(SMe) (Z = H)", "PBE0-D3(BJ)": 2.409}, {"member": "SbMe2(SMe) (Z = Me)", "PBE0-D3(BJ)": 2.423}, {"member": "SbCl2(SMe) (Z = Cl)", "PBE0-D3(BJ)": 2.39}, {"member": "Sb(SMe)3 (Z = SMe, methanethiolato)", "PBE0-D3(BJ)": 2.425}]}]}